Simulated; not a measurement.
{"formula": "La4As3P", "space_group": "Cmmm", "property": "relaxed structure and formation energy", "method": {"name": "r²SCAN+rVV10", "program": "dft"}, "notes": ["A learned potential took the relaxation's first steps, and DFT finished it. No distortion of lower symmetry was looked for, except any that an order of spins or orbitals brings, so the crystal may be unstable against one.", "The hull is built from a list of measured and predicted phases of these elements, in the same method. Most of those were relaxed by a learned potential and then loosely by DFT, which in a few left the potential's cell as it was.", "A label such as La1 counts that element's sites, in the structure's order.", "The formation energy is relative to double hcp La, grey As and black P (measured enthalpies usually start from red P or else from white P, which lies higher).", "Our list of phases has no other structure of this formula, so none was compared."], "caution": "Some of these results are doubtful; see the notes after them.", "values": {"formation_energy_eV_per_atom": -1.828, "energy_above_hull_meV_per_atom": 3, "cohesive_energy_eV_per_atom": 5.53, "band_gap_eV": 0.0, "states_at_fermi_level_per_eV_per_atom": 0.02, "unenhanced_sommerfeld_coefficient_mJ_per_K2_per_mol_of_atoms": 0.05, "density_g_per_cm3": 5.81, "volume_Å3_per_atom": 29.0, "magnetic_order": "none", "dimensions_of_bonding": 3, "is_polar": false, "nearest_neighbours_Å": {"La–P": 3.05, "La–As": 3.07}, "neighbours": {"La1": "2 P at 3.05 Å and 4 As (2 at 3.07 and 2 at 3.09 Å) [LaP₂As₄ octahedron]", "La2": "1 P at 3.05 Å and 5 As (4 at 3.07 and 1 at 3.09 Å) [LaPAs₅ octahedron]", "As1": "6 La at 3.09 Å", "As2": "6 La at 3.07 Å", "P": "6 La at 3.05 Å"}, "lowest_mixture_of_other_formulas": [{"formula": "LaAs", "space_group": "Fm-3m", "share_of_atoms": 0.75, "formation_energy_eV_per_atom": -1.834, "structure_is_from": "the Materials Project"}, {"formula": "LaP", "space_group": "Fm-3m", "share_of_atoms": 0.25, "formation_energy_eV_per_atom": -1.819, "structure_is_from": "the Materials Project"}], "energy_above_that_mixture_meV_per_atom": 3}, "structure": {"cell": {"a": 8.691, "b": 12.288, "c": 4.344}, "sites": [["La", "4g", 0.2466, 0, 0], ["La", "4j", 0, 0.2482, 0.5], ["As", "2c", 0.5, 0, 0.5], ["As", "4e", 0.25, 0.25, 0], ["P", "2d", 0, 0, 0.5]], "relaxed_in": "r²SCAN+rVV10", "before_relaxation": {"source": "a calculated one from the Alexandria database", "space_group": "Cmmm", "cell": {"a": 8.709, "b": 12.31, "c": 4.355}, "sites": [["La", "4g", 0.2459, 0, 0], ["La", "4j", 0, 0.2479, 0.5], ["As", "2c", 0.5, 0, 0.5], ["As", "4e", 0.25, 0.25, 0], ["P", "2d", 0, 0, 0.5]]}}, "notes_on_the_results": {"notes": ["The states at the Fermi level are averaged over about 0.1 eV. The mesh of k-points doesn't resolve so few, so they and the Sommerfeld coefficient are only rough.", "Through its 4 As and 2 P, La1 shares edges with 12 La, and corners with 6 La (La–P/As–La 180°). Through its 5 As and 1 P, La2 shares edges with 12 La, and corners with 6 La (La–P/As–La 180°).", "The relaxed crystal is itself among the listed phases, one from Alexandria.", "No lower state came from starting with parallel spins.", "Any gap is under 0.05 eV, as the valence and conduction bands touch or nearly do. They are at most 0.02 eV apart.", "Its bands, in r²SCAN+rVV10, touch or overlap only slightly, and that functional can close a real gap."], "on_the_method": {"known_error": "On compounds with a large volume per atom in our tests, it missed measured formation enthalpies by 0.06 eV per atom and volumes by 1.7% on average. Its competing phases and elements may have used any of our builds. Put on one zero, their energies agreed within 0.13 meV per atom in nine of ten, but about one magnetic run in fifty ended in another state."}}, "run_times": {"relaxation_and_ground_state": ["The learned potential PET-MAD, first guess at the structure, which DFT may not use (8 atoms): 10 s on 4 vCPUs (AMD EPYC).", "r²SCAN+rVV10 single point, 4 runs (8 atoms): from 12 s (128 k-points, light settings) to 19 s (128 k-points, spin-polarised, light settings) on 4 vCPUs (AMD EPYC), summing to 63 s.", "r²SCAN+rVV10 single point (8 atoms, 384 k-points): 9 s on 16 vCPUs (AMD EPYC).", "r²SCAN+rVV10 relaxation (8 atoms, 180 k-points, 5 steps): 11 s on 16 vCPUs (AMD EPYC).", "r²SCAN+rVV10 single point with band energies, 2 runs (8 atoms, 224 k-points): 14 s (bands at 176 k-points) and 21 s (bands at 520 k-points) on 16 vCPUs (AMD EPYC).", "r²SCAN+rVV10 single point with band energies (8 atoms, 224 k-points, bands at 15 k-points): 19 s on 4 vCPUs (AMD EPYC).", "Together these used 21 vCPU-minutes."]}}